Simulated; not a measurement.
{"formula": "Mn2TiS4", "space_group": "C2/m", "property": "relaxed structure and formation energy", "method": {"name": "r²SCAN", "program": "dft", "known_error": "On compounds other than oxides and halides in our tests, it missed measured formation enthalpies by 0.06 eV per atom and volumes by 1.6% on average. Its competing phases and elements may have used any of our builds. Put on one zero, their energies agreed within 0.13 meV per atom in nine of ten, but about one magnetic run in fifty ended in another state."}, "notes": ["A learned potential took the relaxation's first steps, and DFT finished it. No distortion of lower symmetry was looked for, except any that an order of spins or orbitals brings, so the crystal may be unstable against one.", "The hull is built from a list of measured and predicted phases of these elements, in the same method. Most of those were relaxed by a learned potential and then loosely by DFT, which in a few left the potential's cell as it was.", "In our tests the cohesive energies of 22 transition metals missed by 0.4 eV per atom on average, and a compound carries its elements' errors in proportion.", "A label such as S1 counts that element's sites, in the structure's order.", "The formation energy is relative to antiferromagnetic δ-Mn (lower in r²SCAN than its usual form), ω-Ti (lower in r²SCAN than its usual form) and orthorhombic S₈.", "Our list of phases has no other structure of this formula, so none was compared.", "r²SCAN can choose the wrong magnetic order, or give one to a crystal that really has none."], "caution": "Some of these results are doubtful; see the notes after them.", "structure": {"cell": {"a": 12.641, "b": 3.553, "c": 6.261, "beta": 116.52}, "sites": [["Mn", "4i", 0.2742, 0, 0.3056], ["Ti", "2a", 0, 0, 0], ["S", "4i", 0.1132, 0, 0.4263], ["S", "4i", 0.3694, 0, 0.0261]], "relaxed_in": "r²SCAN", "before_relaxation": {"source": "a calculated one from the Open Quantum Materials Database", "space_group": "C2/m", "cell": {"a": 12.648, "b": 3.41, "c": 6.018, "beta": 117.6}, "sites": [["Mn", "4i", 0.2563, 0, 0.2838], ["Ti", "2a", 0, 0, 0], ["S", "4i", 0.1204, 0, 0.4525], ["S", "4i", 0.3671, 0, 0.0323]]}}, "values": {"formation_energy_eV_per_atom": -1.218, "energy_above_hull_meV_per_atom": 64, "cohesive_energy_eV_per_atom": 4.5, "band_gap_eV": 0.11, "gap_is_direct": false, "least_direct_gap_eV": 0.29, "density_g_per_cm3": 3.77, "volume_Å3_per_atom": 17.98, "magnetic_order": "antiferromagnetic", "kind_of_order_is_decided_in_this_method": true, "net_moment_μB_per_formula_unit": 0.0, "dimensions_of_bonding": 3, "is_polar": false, "nearest_neighbours_Å": {"Ti–S": 2.4, "Mn–S": 2.42}, "neighbours": {"Mn": "6 S at 2.42 to 2.72 Å and 1 Ti at 3.12 Å [MnS₆ octahedron, uneven bonds, angles 80 to 100°]", "Ti": "6 S (2 at 2.40 and 4 at 2.48 Å) and 2 Mn at 3.12 Å [TiS₆ octahedron]", "S1": "1 Ti at 2.40 Å and 3 Mn (2 at 2.42 and 1 at 2.47 Å)", "S2": "2 Ti at 2.48 Å and 3 Mn (1 at 2.53 and 2 at 2.72 Å)"}, "shortest_distances_of_other_pairs_Å": {"Mn–Mn": 3.29, "Ti–Ti": 3.55}, "lowest_mixture_of_other_formulas": [{"formula": "MnS", "space_group": "F-43m", "share_of_atoms": 0.571, "formation_energy_eV_per_atom": -1.12, "structure_is_from": "the Materials Project"}, {"formula": "TiS2", "space_group": "P-3m1", "share_of_atoms": 0.429, "formation_energy_eV_per_atom": -1.498, "structure_is_from": "the Materials Project"}], "energy_above_that_mixture_meV_per_atom": 64}, "notes_on_the_results": {"notes": ["Through its 6 S, Mn shares a face with 1 Ti, edges with 6 Mn, and corners with 6 Ti. Through its 6 S, Ti shares faces with 2 Mn, edges with 2 Ti, and corners with 12 Mn.", "The MnS in the mixture lies 45 meV per atom below its usual form, which is in space group Fm-3m (COD 9008675).", "The relaxed crystal is itself among the listed phases, one built by analogy with a form of Cr₂TiS₄.", "The band gap is indirect, from a point near k = (0.55, 0.28, −0.35) to Γ. The least direct gap lies at the zone-boundary point k = (0, 0, 0.5). Here k is in the reciprocal axes of the conventional cell.", "Calculated moments can open a gap as narrow as this crystal's in one that is really a metal, as r²SCAN's do in TaSe₂, though a real gap may also be wider."]}, "run_times": {"relaxation_and_ground_state": ["The learned potential PET-OMat, first guess at the structure, which DFT may not use (7 atoms): 12 s on 4 vCPUs (AMD EPYC).", "r²SCAN single point (7 atoms, 80 k-points, spin-polarised): 8 s on 4 vCPUs (AMD EPYC).", "r²SCAN single point, 25 runs (spin-polarised): from 8 s (7 atoms, 384 k-points, light settings) to 33 s (14 atoms, 384 k-points) on 16 vCPUs (AMD EPYC), summing to 5.5 min.", "r²SCAN relaxation, 7 runs (spin-polarised): from 13 s (7 atoms, 288 k-points, 3 steps) to 43 s (14 atoms, 384 k-points, 3 steps) on 16 vCPUs (AMD EPYC), summing to 3.6 min.", "r²SCAN single point with band energies, 3 runs (7 atoms, 768 k-points, spin-polarised): from 20 s (bands at 54 k-points) to 25 s (bands at 278 k-points) on 16 vCPUs (AMD EPYC), summing to 65 s.", "Together these used 2.7 vCPU-hours."]}}